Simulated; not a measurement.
{"formula": "Zn4SeS3", "space_group": "P-43m", "property": "Seebeck coefficient against doping and temperature", "of": {"carriers": "holes"}, "method": {"name": "Boltzmann equation at a constant relaxation time, on r²SCAN's bands with spin–orbit coupling", "program": "The DFT code and BoltzTraP2 26.3.1"}, "notes": ["BoltzTraP2 interpolated the bands from 94 k-points that symmetry leaves distinct, and misses further points near the edges by about 1 meV.", "Each mass is that of one parabolic band with as many holes and the same conductivity or Seebeck coefficient.", "While one sign of carrier conducts, the coefficient depends on how the relaxation time changes with energy, and not on its length. The second set of values has scattering in proportion to the density of states, which in doped crystals missed measurements by more, nearly always falling short, and sometimes had the wrong sign.", "Doping only moves the Fermi level in the static crystal's bands, which is crude at 10²¹ per cm³. Phonon drag and polarons are left out, and whether the crystal can be so doped or so heated isn't calculated.", "The remaining notes are on the crystal's structure and ground state.", "The gap in r²SCAN is typically 20 to 30% too narrow, by our tests."], "caution": "Some of these results are doubtful; see the notes after them.", "values": {"net_doping_per_cm3": [1e+18, 1e+19, 1e+20, 1e+21], "seebeck_coefficient_microvolt_per_K": {"300 K": [536, 341, 168, 66], "600 K": [657, 460, 271, 118], "900 K": [726, 528, 334, 160]}, "seebeck_coefficient_with_scattering_by_density_of_states_microvolt_per_K": {"300 K": [462, 268, 104, 39], "600 K": [574, 377, 193, 73], "900 K": [644, 446, 255, 104]}, "conductivity_over_relaxation_time_1e18_per_ohm_m_s": {"300 K": [0.034, 0.34, 3.2, 31], "600 K": [0.032, 0.32, 3.2, 31], "900 K": [0.031, 0.31, 3.1, 31]}, "fermi_level_below_the_valence_band_top_eV": {"300 K": [-0.09, -0.03, 0.05, 0.21], "600 K": [-0.25, -0.13, 0.0, 0.19], "900 K": [-0.43, -0.25, -0.07, 0.17]}, "conductivity_mass_in_electron_masses": {"300 K": [0.83, 0.83, 0.87, 0.9], "600 K": [0.88, 0.88, 0.89, 0.9], "900 K": [0.9, 0.9, 0.9, 0.91]}, "seebeck_mass_in_electron_masses": {"300 K": [1.4, 1.4, 1.6, 2.2], "600 K": [1.8, 1.8, 1.9, 2.2], "900 K": [2.0, 2.0, 2.1, 2.2]}, "highest_power_factor_over_relaxation_time_1e10_W_per_m_K2_s": {"300 K": 13, "600 K": 44, "900 K": 80}, "doping_at_that_power_factor_per_cm3": {"300 K": 9e+20, "600 K": 1e+21, "900 K": 1e+21}, "seebeck_coefficient_at_that_power_factor_microvolt_per_K": {"300 K": 68, "600 K": 118, "900 K": 160}, "with_a_coefficient_of_at_least_100_microvolt_per_K": {"highest_power_factor_over_relaxation_time_1e10_W_per_m_K2_s": {"300 K": 12}, "doping_at_that_power_factor_per_cm3": {"300 K": 4e+20}, "seebeck_coefficient_at_that_power_factor_microvolt_per_K": {"300 K": 100}}, "gap_of_these_bands_eV": 2.35}, "structure": {"cell": {"a": 5.459}, "sites": [["Zn", "4e", 0.2563, 0.2563, 0.2563], ["Se", "1a", 0, 0, 0], ["S", "3c", 0, 0.5, 0.5]], "relaxed_in": "r²SCAN", "starting_structure": "an ordered model of a disordered alloy, made by putting other elements into a structure from the Materials Project or the Crystallography Open Database and relaxing it with the learned potential PET-OMat"}, "ground_state": {"method": "r²SCAN", "program": "dft", "energy_above_hull_meV_per_atom": 8, "magnetic_order": "none"}, "notes_on_the_results": {"notes": ["The bands have a gap of 2.35 eV, against a gap of 2.40 eV without spin–orbit coupling.", "Within 0.3 eV of their top, the valence bands have maxima at Γ (one valley, shared by 2 bands) and at Γ (one valley, 0.15 eV lower).", "The highest power factor is sought among the dopings of 10¹⁷ to 10²¹ per cm³ that give the coefficient the carriers' own sign, and leave the Fermi level within 0.5 eV of the gap. At 600 and 900 K it is still rising at one of those limits. At 300 K its coefficient is under 100 μV/K in size, so the carriers' own conduction of heat would leave a poor thermoelectric."], "on_the_method": {"known_error": "In our only tests with gaps over 1 eV in r²SCAN, on three oxides and TiCoSb, whose gaps reach 2.2 eV, it fell short of all 14 measured coefficients, typically by a third."}}, "run_times": {"this_property": ["r²SCAN+SOC single point with band energies, 2 runs (8 atoms, 54 k-points): 14 s (bands at 2 k-points) and 16 s (bands at 19 k-points) on 4 vCPUs.", "r²SCAN+SOC single point with band energies, 2 runs (8 atoms, 54 k-points): 13 s (bands at 44 k-points) and 14 s (bands at 53 k-points) on 16 vCPUs (AMD EPYC).", "BoltzTraP2, band interpolation and Boltzmann transport (8 atoms, 18 bands, 94 irreducible k-points): 10 s on 4 vCPUs (AMD EPYC).", "BoltzTraP2, band interpolation and search for valleys (8 atoms, 18 bands, 94 irreducible k-points): 8 s on 4 vCPUs (AMD EPYC).", "Together these used 10 vCPU-minutes."]}}